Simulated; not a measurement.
{"material": "amorphous Hf₂Si₂O₅N₂", "defect": "Cl in place of O", "method": "These results are calculated by density functional theory, in the hybrid HSE06 unless a key names another functional. The film is modelled by 6 periodic cells, with no surface, which were chosen from 12 for a low energy, a wide gap and few dangling bonds. First the learned potential PET-MAD-S 1.6 quenched them from the melt at about 70 K/ps, with springs to keep hot anions from pairing. r²SCAN then aged each by keeping whichever of over 100 local disturbances lowered it, and r²SCAN+rVV10 relaxed it to zero stress. Plain r²SCAN then relaxed its atoms once more. Each site is a random O atom of a cell. The film only relaxes about the defect, and isn't melted or annealed with it, so an impurity that was there during growth may be bonded otherwise. Our plane-wave PAW DFT code relaxed each charge at fixed volume and spin, first in r²SCAN (500 eV) from distorted starts and from the neighbouring charges' structures, and then in HSE06 (450 eV) from the best of those, at Γ. Spin–orbit coupling and zero-point motion are left out. Charged cells have Kumagai and Oba's correction, and vertical levels that of Gake et al., both in our own code, with the film's dielectric constants from perturbation theory in r²SCAN, at Γ in one to three of its cells.", "known_error": "In our tests, mostly on vacancies, H and main-group guests in oxides and nitrides, a site's thermodynamic level in HSE06 moved by 0.05 eV in VASP at the same structures (root mean square), by 0.2 in a cell four times as large, and by 0.2 with 60% more starts, which moved a mean of six sites by 0.1. Most hardly moved, and a few by 1 eV or more. Those starts moved HSE06's vertical levels by 0.4 eV, and formation energies in both HSE06 and r²SCAN by 0.2, apart from two sites in Si₃N₄. Where we compared them, HSE06's gaps of such cells lay from about 1.5 eV under measured ones (SiO₂ and AlN) to about 1 over (Nb₂O₅), so whether a level near an edge is in a real film's gap isn't settled.", "check_against_measurements": "We found no measured level of an identified defect in an amorphous nitride. In HSE06, eleven vertical levels in amorphous oxides were 0.9 eV from measured absorption, photoemission and detrapping energies (root mean square), which misses our bar of 0.6, though an absorption also has the attraction that these leave out. The error in a change was 1.2 eV, against 2.1 for predicting none. HSE06's thermodynamic levels in two silicate glasses failed against redox potentials in melts: under 80% of pairs were in order, and changes were worse than predicting none. A melt compensates each charge and these cells don't, and the errors follow the defect's charge, by about 1 eV for each unit.", "definitions": "A level is the Fermi level at which two relaxed charges are equal in energy, whatever barrier lies between them. A vertical level keeps the atoms of its first charge, and has no attraction between electron and hole. Each method's edges are its own highest filled and lowest empty levels of the same cell with nothing added. They can be tail states, and they and the film's own traps can lie on the miscoordinated atoms that a fast quench leaves. U is the level at which a charge gains an electron less that at which it loses one. It is given only at sites where every carrier is on or beside the defect, so its mean needn't be the difference of the mean levels. A carrier counts as spread if under about half of it lies in a sphere of 15 atoms' volume. So small a cell can't hold a shallow, hydrogen-like state. A state with no unpaired electron is spin-restricted. Each method has its own state of each charge, which is the lowest that it found, except that one with a spread carrier has to be 0.7 eV lower to count, and one with a carrier trapped elsewhere 0.5 eV. Charges that weren't tried can be lower, as the film itself can trap further carriers. A bond is any contact within 0.45 Å of the covalent radii's sum that no third atom bridges at over 80°. Formation energies have the Fermi level at the method's own valence edge, and exchange atoms with Cl₂ molecules and O₂ molecules. They leave out what the glass itself gained, where undoing the defect shows a gain. An atom's spin or share is that in its Voronoi cell.", "charges_tried": ["+1", "0", "−1"], "site": "2 of 6", "place_angstrom": [0.68, 8.61, 1.0], "bonds_of_the_O_that_was_there_in_r2scan": "Hf at 2.07, Hf at 2.10, Hf at 2.18, Hf at 2.46 Å", "the_host_cells_atoms_by_number_of_bonds_in_r2scan": {"Hf": {"5": 5, "6": 8, "7": 7}, "N": {"3": 13, "4": 7}, "O": {"2": 19, "3": 27, "4": 4}, "Si": {"4": 20}}, "structure_before_relaxing_made_from_the_r2scan_host": {"lattice_angstrom": [[11.455, 0.449, -0.121], [0.453, 11.034, -0.232], [-0.119, -0.224, 11.105]], "positions_angstrom": {"Hf1": [3.42, 9.98, 8.93], "Hf2": [8.61, 2.33, 2.65], "Hf3": [7.91, 3.06, 6.14], "Hf4": [0.25, 1.92, 4.17], "Hf5": [-0.2, 7.0, 1.95], "Hf6": [10.84, 3.93, 0.81], "Hf7": [9.55, 0.52, 7.88], "Hf8": [0.76, 9.98, 2.59], "Hf9": [3.11, 8.39, 0.63], "Hf10": [9.37, 10.28, 3.95], "Hf11": [5.69, 11.09, 10.83], "Hf12": [2.98, 0.39, 5.94], "Hf13": [1.41, 6.32, 4.52], "Hf14": [5.5, 1.24, 3.21], "Hf15": [6.29, 0.53, 7.94], "Hf16": [3.27, 5.1, 10.76], "Hf17": [2.29, 0.94, 0.86], "Hf18": [9.76, 4.88, 4.41], "Hf19": [0.36, 7.86, 10.0], "Hf20": [6.05, 4.34, 3.21], "N21": [8.46, 10.96, 8.68], "N22": [3.08, 7.4, 5.21], "N23": [2.16, 9.98, 4.39], "N24": [2.19, 0.65, 9.81], "N25": [6.29, 5.25, 1.44], "N26": [8.78, 5.88, 8.66], "N27": [7.44, 10.06, -0.13], "N28": [10.71, 1.06, 9.57], "N29": [4.09, 0.1, 4.29], "N30": [2.78, 10.25, 1.85], "N31": [2.93, 9.82, 6.92], "N32": [2.13, 4.4, 4.07], "N33": [8.01, 3.86, 4.06], "N34": [10.63, 3.36, 5.56], "N35": [4.58, 7.02, 0.16], "N36": [9.26, 3.08, 7.87], "N37": [-0.98, 0.41, 3.71], "N38": [7.49, 3.8, 10.07], "N39": [7.73, 6.61, -0.03], "N40": [6.3, 3.1, 7.65], "O41": [0.54, 2.04, 8.01], "O42": [11.2, 4.92, 7.79], "O43": [0.82, 2.33, 11.0], "O44": [6.53, 8.11, 1.75], "O45": [3.91, 3.89, 6.26], "O46": [6.66, 2.59, 2.12], "O47": [4.42, 1.39, 6.95], "O48": [11.1, 9.52, 8.19], "O49": [9.49, 1.88, 0.83], "O50": [5.96, 2.63, 5.14], "O51": [1.79, 2.24, 2.57], "O52": [4.78, 4.09, 9.86], "O53": [4.21, 9.72, 10.9], "O54": [8.69, 5.34, 6.08], "O55": [2.98, 4.32, 1.33], "O56": [10.85, 6.48, 3.82], "O57": [11.58, 5.56, 1.39], "O58": [7.63, 0.85, 3.7], "O59": [8.05, 1.13, 6.52], "O60": [10.55, 3.53, 2.95], "O61": [0.82, 8.05, 5.99], "O62": [8.17, 8.98, 4.8], "O63": [8.71, 8.35, 9.28], "O64": [10.08, 4.25, 10.18], "O65": [1.64, 4.99, 6.46], "O66": [6.53, 10.06, 6.5], "O67": [4.14, 8.42, 3.0], "O68": [2.09, 8.86, 9.95], "O69": [10.26, 7.17, 10.86], "O70": [8.84, 4.33, 1.4], "O71": [5.84, 1.65, 9.82], "O72": [10.96, 9.1, 3.27], "O73": [1.96, 2.2, 5.59], "O74": [1.64, 7.04, 2.75], "O75": [5.02, 5.92, 3.86], "O76": [0.81, 6.73, 8.41], "O77": [0.7, 11.24, 0.86], "O78": [10.0, 7.54, 6.67], "O79": [10.16, 10.33, -0.39], "O80": [4.31, 3.11, 3.25], "O81": [2.22, 4.58, 9.08], "O82": [7.4, 7.52, 6.89], "O83": [6.23, 10.66, 1.88], "O84": [4.2, 1.37, 1.28], "O85": [5.68, 8.14, 5.05], "O86": [5.38, 10.52, 8.83], "O87": [10.32, 10.22, 5.98], "O88": [8.74, 9.53, 2.18], "O89": [1.95, 6.81, -0.15], "Si90": [4.51, 7.39, 4.28], "Si91": [2.3, 8.82, 5.71], "Si92": [6.16, 6.86, 0.78], "Si93": [6.97, 8.68, 5.82], "Si94": [10.39, 0.79, 0.0], "Si95": [8.6, 9.83, 9.92], "Si96": [8.82, 6.91, 10.03], "Si97": [7.32, 9.5, 1.47], "Si98": [8.88, 4.2, 9.13], "Si99": [0.72, 1.46, 9.56], "Si100": [10.81, 3.46, 7.26], "Si101": [5.08, 2.83, 6.51], "Si102": [8.71, 6.62, 7.13], "Si103": [3.57, 9.97, 3.29], "Si104": [2.44, 3.81, 5.62], "Si105": [7.65, 4.93, 0.45], "Si106": [1.17, 5.21, 8.08], "Si107": [10.91, 8.87, 6.72], "Si108": [6.04, 3.24, 9.4], "Si109": [2.82, 3.57, 2.73], "Cl110": [0.68, 8.61, 1.0]}}, "gap_in_hse06_ev": 4.17, "gap_in_r2scan_ev": 3.25, "levels": [{"charges": "+1/0", "above_valence_edge_in_hse06_ev": 2.94, "below_conduction_edge_in_hse06_ev": 1.23, "above_valence_edge_in_r2scan_ev": 2.28, "notes_on_hse06": ["Here a carrier lies mainly on the film's atoms beyond the defect's first neighbours at charge 0, in a trap that the film has anyway or that the defect made."]}, {"charges": "0/−1", "above_valence_edge_in_hse06_ev": 3.18, "below_conduction_edge_in_hse06_ev": 0.99, "above_valence_edge_in_r2scan_ev": 2.59, "notes_on_hse06": ["Here a carrier lies mainly on the film's atoms beyond the defect's first neighbours at charge 0 and −1, in a trap that the film has anyway or that the defect made."]}], "states_in_hse06": [{"charge": "+1", "unpaired_electrons": 0, "lowest_of_the_charges_tried_at_fermi_levels": "below 2.94 eV", "formation_energy_in_hse06_ev": 1.83, "formation_energy_in_r2scan_ev": 2.52, "correction_included_in_hse06_ev": 0.14, "bonds_of_the_added_Cl": "Hf at 2.44, Hf at 2.48, Hf at 2.52, Hf at 3.12 Å", "unpaired_electrons_tried_in_either_method": [0], "starts": {"HSE06": 1, "r²SCAN": 7}, "largest_force_ev_per_angstrom": 0.012, "relaxed_positions_of_atoms_that_moved_over_0.15_angstrom": {"Hf1": [3.29, 9.98, 9.03], "Hf4": [0.34, 2.14, 4.16], "Hf5": [-0.95, 7.24, 2.58], "Hf6": [10.73, 4.18, 0.8], "Hf7": [9.52, 0.78, 7.97], "Hf8": [0.75, 10.06, 2.89], "Hf9": [3.24, 8.31, 0.65], "Hf10": [9.45, 10.75, 4.47], "Hf15": [6.06, 0.42, 8.08], "Hf19": [0.6, 7.37, 9.82], "N25": [6.18, 5.23, 1.26], "N26": [8.57, 5.88, 8.51], "N34": [10.71, 3.55, 5.56], "N35": [4.63, 7.02, -0.08], "N37": [-0.81, 0.57, 3.92], "N40": [6.34, 2.85, 7.64], "O43": [0.72, 2.47, 11.06], "O44": [6.35, 8.08, 1.65], "O45": [4.08, 3.81, 6.12], "O48": [11.29, 9.21, 8.4], "O49": [9.66, 2.15, 0.84], "O50": [6.04, 2.34, 5.17], "O52": [4.78, 4.04, 9.69], "O53": [4.13, 9.79, 11.01], "O56": [10.69, 6.64, 4.25], "O57": [10.86, 5.96, 1.6], "O58": [7.76, 0.86, 3.56], "O59": [8.57, 1.26, 6.13], "O62": [8.17, 9.27, 4.74], "O63": [8.58, 8.45, 9.24], "O64": [9.96, 4.34, 10.15], "O65": [1.77, 4.76, 6.49], "O67": [4.04, 8.3, 2.97], "O68": [2.12, 8.75, 10.08], "O69": [10.34, 6.99, 10.25], "O72": [10.74, 9.44, 3.61], "O74": [1.17, 7.36, 3.04], "O76": [1.41, 6.59, 8.23], "O79": [9.86, 10.7, -0.27], "O81": [2.2, 4.34, 9.22], "O82": [7.4, 7.6, 6.69], "O83": [6.45, 10.55, 2.01], "O84": [4.22, 1.25, 1.48], "O85": [5.7, 8.21, 4.89], "O86": [5.29, 10.43, 8.95], "O87": [10.42, 10.28, 6.34], "O88": [8.81, 8.74, 1.96], "O89": [2.08, 6.7, 0.03], "Si92": [6.16, 6.85, 0.62], "Si93": [6.96, 8.79, 5.69], "Si94": [10.41, 0.93, 0.06], "Si96": [8.77, 6.95, 9.85], "Si97": [7.4, 9.3, 1.44], "Si101": [5.13, 2.66, 6.48], "Si104": [2.58, 3.74, 5.53], "Si106": [1.36, 5.01, 8.06], "Si107": [10.96, 8.83, 6.89], "Cl110": [0.15, 8.66, 0.93]}}, {"charge": "0", "unpaired_electrons": 1, "carriers": "some trapped elsewhere in the film", "lowest_of_the_charges_tried_at_fermi_levels": "above 2.94 eV and below 3.18 eV", "formation_energy_in_hse06_ev": 4.77, "formation_energy_in_r2scan_ev": 4.79, "bonds_of_the_added_Cl": "Hf at 2.45, Hf at 2.53, Hf at 2.54, Hf at 3.02 Å", "atoms_with_most_spin": [{"atom": "Hf4", "spin": 0.31, "from_the_added_atom_angstrom": 5.3, "bonds": "O at 2.01, N at 2.04, N at 2.13, O at 2.20, O at 2.21 Å"}, {"atom": "Hf8", "spin": 0.22, "from_the_added_atom_angstrom": 2.5, "bonds": "O at 2.01, N at 2.11, N at 2.17, N at 2.20, O at 2.28, Cl at 2.54 Å"}, {"atom": "Hf12", "spin": 0.1, "from_the_added_atom_angstrom": 6.1, "bonds": "N at 2.02, O at 2.08, O at 2.09, N at 2.12, N at 2.20 Å"}], "other_minima": [{"uncorrected_energy_over_this_in_hse06_ev": 0.35, "unpaired_electrons": 1}], "unpaired_electrons_tried_in_either_method": [1], "starts": {"HSE06": 4, "r²SCAN": 15}, "largest_force_ev_per_angstrom": 0.02, "relaxed_positions_of_atoms_that_moved_over_0.15_angstrom": {"Hf1": [3.28, 10.03, 9.02], "Hf4": [0.36, 2.11, 4.14], "Hf5": [-0.91, 7.28, 2.63], "Hf6": [10.69, 4.21, 0.81], "Hf7": [9.51, 0.77, 7.97], "Hf8": [0.77, 10.24, 2.96], "Hf10": [9.43, 10.76, 4.45], "Hf12": [2.82, 0.33, 5.83], "Hf15": [6.04, 0.42, 8.05], "Hf19": [0.56, 7.44, 9.84], "Hf20": [6.08, 4.32, 3.06], "N22": [3.14, 7.28, 5.29], "N23": [2.24, 9.77, 4.48], "N24": [2.12, 0.73, 9.95], "N25": [6.18, 5.23, 1.25], "N26": [8.56, 5.89, 8.5], "N34": [10.72, 3.53, 5.56], "N35": [4.64, 7.06, -0.06], "N37": [-1.06, 0.67, 3.82], "N40": [6.31, 2.82, 7.64], "O43": [0.68, 2.55, 11.04], "O45": [4.07, 3.82, 6.16], "O47": [4.32, 1.28, 6.93], "O48": [11.26, 9.26, 8.39], "O49": [9.61, 2.13, 0.82], "O50": [6.02, 2.37, 5.15], "O52": [4.77, 4.05, 9.69], "O56": [10.68, 6.65, 4.28], "O57": [10.76, 6.01, 1.6], "O59": [8.55, 1.25, 6.13], "O62": [8.2, 9.19, 4.7], "O63": [8.53, 8.45, 9.22], "O64": [9.92, 4.38, 10.16], "O65": [1.77, 4.81, 6.51], "O67": [4.05, 8.27, 2.96], "O69": [10.31, 7.05, 10.26], "O70": [8.66, 4.31, 1.4], "O71": [5.74, 1.6, 9.92], "O72": [10.83, 9.5, 3.65], "O74": [1.18, 7.22, 3.02], "O76": [1.34, 6.62, 8.26], "O79": [9.93, 10.65, -0.32], "O81": [2.2, 4.38, 9.22], "O82": [7.39, 7.57, 6.66], "O83": [6.4, 10.53, 1.99], "O84": [4.23, 1.27, 1.46], "O85": [5.68, 8.25, 4.89], "O86": [5.29, 10.42, 8.93], "O87": [10.42, 10.29, 6.31], "O88": [8.86, 8.83, 1.99], "O89": [2.07, 6.73, -0.01], "Si91": [2.37, 8.7, 5.84], "Si92": [6.17, 6.86, 0.63], "Si93": [6.98, 8.78, 5.66], "Si94": [10.41, 0.94, 0.05], "Si96": [8.75, 6.96, 9.84], "Si97": [7.42, 9.33, 1.45], "Si99": [0.7, 1.62, 9.66], "Si101": [5.09, 2.63, 6.47], "Si104": [2.58, 3.79, 5.56], "Si106": [1.33, 5.05, 8.08], "Si107": [10.96, 8.84, 6.88], "Cl110": [0.24, 8.7, 1.01]}}, {"charge": "−1", "unpaired_electrons": 0, "carriers": "some trapped elsewhere in the film", "lowest_of_the_charges_tried_at_fermi_levels": "above 3.18 eV", "formation_energy_in_hse06_ev": 7.95, "formation_energy_in_r2scan_ev": 7.38, "correction_included_in_hse06_ev": 0.17, "bonds_of_the_added_Cl": "Hf at 2.45, Hf at 2.53, Hf at 2.63, Hf at 2.98 Å", "trapped_pairs": [{"what": "a pair of electrons", "mainly_on": [{"atom": "Hf4", "share": 0.26, "from_the_added_atom_angstrom": 5.3, "bonds": "O at 2.06, N at 2.11, N at 2.14, O at 2.17, O at 2.22 Å"}, {"atom": "Hf8", "share": 0.19, "from_the_added_atom_angstrom": 2.6, "bonds": "O at 2.02, N at 2.13, N at 2.14, N at 2.23, O at 2.36, Cl at 2.63 Å"}, {"atom": "Hf12", "share": 0.17, "from_the_added_atom_angstrom": 5.9, "bonds": "N at 2.04, O at 2.09, N at 2.16, N at 2.17, O at 2.19 Å"}]}], "other_minima": [{"uncorrected_energy_over_this_in_hse06_ev": 0.48, "unpaired_electrons": 2}], "unpaired_electrons_tried_in_either_method": [0, 2], "starts": {"HSE06": 2, "r²SCAN": 16}, "largest_force_ev_per_angstrom": 0.037, "relaxed_positions_of_atoms_that_moved_over_0.15_angstrom": {"Hf1": [3.26, 10.06, 9.01], "Hf4": [0.4, 2.09, 4.17], "Hf5": [-0.89, 7.3, 2.65], "Hf6": [10.67, 4.22, 0.82], "Hf7": [9.51, 0.77, 7.97], "Hf8": [0.82, 10.29, 3.06], "Hf10": [9.44, 10.77, 4.43], "Hf12": [2.68, 0.32, 5.73], "Hf15": [6.01, 0.42, 8.02], "Hf17": [2.26, 0.87, 1.02], "Hf19": [0.54, 7.46, 9.86], "Hf20": [6.1, 4.29, 3.04], "N21": [8.36, 11.07, 8.6], "N22": [3.18, 7.23, 5.32], "N23": [2.31, 9.65, 4.46], "N24": [2.11, 0.75, 9.98], "N25": [6.17, 5.22, 1.24], "N26": [8.55, 5.89, 8.49], "N34": [10.71, 3.53, 5.56], "N35": [4.64, 7.06, -0.06], "N37": [-1.13, 0.69, 3.78], "N40": [6.3, 2.8, 7.62], "O43": [0.65, 2.59, 11.02], "O45": [4.1, 3.86, 6.16], "O47": [4.29, 1.27, 6.89], "O48": [11.25, 9.26, 8.39], "O49": [9.58, 2.11, 0.8], "O50": [6.02, 2.37, 5.14], "O52": [4.77, 4.05, 9.68], "O56": [10.69, 6.65, 4.29], "O57": [10.71, 6.02, 1.62], "O59": [8.55, 1.24, 6.13], "O62": [8.22, 9.17, 4.68], "O63": [8.51, 8.45, 9.21], "O64": [9.89, 4.4, 10.17], "O65": [1.78, 4.84, 6.51], "O67": [4.09, 8.22, 2.94], "O69": [10.3, 7.06, 10.26], "O70": [8.64, 4.3, 1.39], "O71": [5.73, 1.59, 9.91], "O72": [10.87, 9.5, 3.69], "O74": [1.19, 7.18, 3.0], "O76": [1.31, 6.63, 8.28], "O77": [0.69, 11.35, 0.96], "O79": [9.95, 10.63, -0.36], "O81": [2.2, 4.38, 9.21], "O82": [7.4, 7.57, 6.65], "O83": [6.39, 10.52, 1.98], "O84": [4.23, 1.26, 1.45], "O85": [5.69, 8.24, 4.88], "O86": [5.27, 10.42, 8.92], "O87": [10.42, 10.29, 6.31], "O88": [8.88, 8.87, 1.99], "O89": [2.06, 6.73, -0.03], "Si91": [2.42, 8.66, 5.86], "Si92": [6.17, 6.85, 0.63], "Si93": [7.0, 8.77, 5.64], "Si96": [8.74, 6.96, 9.82], "Si97": [7.43, 9.34, 1.45], "Si98": [8.76, 4.26, 9.04], "Si99": [0.7, 1.64, 9.67], "Si101": [5.07, 2.62, 6.45], "Si102": [8.66, 6.63, 6.98], "Si103": [3.6, 9.79, 3.29], "Si104": [2.61, 3.83, 5.57], "Si106": [1.33, 5.06, 8.09], "Si107": [10.98, 8.84, 6.87], "Cl110": [0.27, 8.72, 1.03]}}]}